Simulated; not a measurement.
{"formula": "Cs2SeBr2F4", "space_group": "I4/mmm", "property": "refractive index and optical absorption", "method": {"name": "r²SCAN+rVV10 by independent particles, moved to HSE06's gap, without excitons, local fields, phonons or spin–orbit coupling", "program": "dft", "known_error": "In our tests on 54 crystals with direct gaps over 1.2 eV, it missed the refractive index measured below the gap by 3% on average, while Abbe numbers were about a quarter too high, and absorption near the edge was often only half the measured."}, "notes": ["The onsets share the error of HSE06's gap. In our tests on 150 semiconductors to which it gave 1 to 4 eV, HSE06 missed the measured gap by 0.3 eV on average, and was up to about 1 eV too narrow in ionic ones.", "Coordinates of k are in the reciprocal axes of the conventional cell.", "The remaining notes are on the crystal's structure and ground state.", "The gap of a halide in r²SCAN+rVV10 is typically 25 to 35% too narrow, by our tests."], "values": {"refractive_index_at_long_wavelengths": 2.12, "electronic_permittivity": 4.78, "refractive_index_at_589_nm": 2.91, "refractive_index_at_589_nm_by_polarisation": {"across c": 1.78, "along c": 5.17}, "birefringence_at_long_wavelengths": 1.124, "birefringence_at_589_nm": 3.385, "abbe_number": null, "onset_of_direct_absorption_at_1_per_μm_eV": 2.27, "onset_above_band_gap_eV": 0.0, "onset_of_direct_absorption_at_10_per_μm_eV": 2.27, "direct_absorption_at_589_nm_per_μm": 0, "efficiency_of_an_ideal_solar_cell_0.5_μm_thick_by_direct_absorption_percent": 17.1}, "structure": {"cell": {"a": 7.13, "c": 8.501}, "sites": [["Cs", "4d", 0, 0.5, 0.25], ["Se", "2a", 0, 0, 0], ["Br", "4e", 0, 0, 0.3068], ["F", "8h", 0.1921, 0.1921, 0]], "relaxed_in": "r²SCAN+rVV10", "starting_structure": "a calculated one from the Alexandria database"}, "ground_state": {"method": "r²SCAN+rVV10", "program": "dft", "energy_above_hull_meV_per_atom": 46, "magnetic_order": "none"}, "notes_on_the_results": {"notes": ["Every transition is moved up by 0.44 eV, which makes the least direct gap 2.27 eV, as in HSE06. That is also its band gap.", "The transition across r²SCAN+rVV10's least direct gap, at the zone-boundary point k = (0.5, 0, 0.5), is allowed: its Kane energy 2|p|²/m is 5.35 eV, as a mean over polarisations (0.03 across c and 16 along c).", "Some polarisation reaches 1 per μm at 2.27 eV, and at 4.65 eV all of them do, a spread of 2.38 eV. By axis, it is first reached at 4.65 eV across c and 2.27 eV along c.", "Up to 9 eV, the mean ε₂, smoothed by 0.1 eV, has 6 peaks, of which the lowest in energy and the most prominent are 15 at 2.3 eV, 1.8 at 5.0 eV, 2.0 at 5.6 eV and 2.7 at 7.4 eV.", "The mean index doesn't rise from 656 nm to 486, where it is 2.54 and 1.95, so it has no Abbe number.", "The mean indices, the absorption, its onsets and the efficiency are from n and k averaged over the three principal polarisations, whose permittivities are the eigenvalues of the complex tensor. The electronic permittivity is the mean of those eigenvalues in the static limit, and so needn't be the mean index squared.", "Sunlight (AM1.5G) offers 9.4 mA/cm² above the band gap of 2.27 eV, of which a film 500 nm thick on a mirror, with no reflection at its front, absorbs 9.4. With only the radiative loss of a perfect absorber with that gap, a film's efficiency would be 17.1%."]}, "run_times": {"this_property": ["HSE06 single point with band energies (9 atoms, 75 k-points, bands at 2 k-points): 10 s on 16 vCPUs (Intel Xeon).", "r²SCAN+rVV10 single point with independent-particle optics (9 atoms, 72 k-points, 36-point k-mesh for the optics, 79 bands, k·p interpolation between the k-points): 43 s on 4 vCPUs (Intel Xeon).", "r²SCAN+rVV10 single point with independent-particle optics (9 atoms, 72 k-points, 1 k-point for the optics, 16 empty bands): 19 s on 4 vCPUs (Intel Xeon).", "Together these used 6.8 vCPU-minutes."]}}